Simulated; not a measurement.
{"film": "amorphous In–Ga–Zn oxide (In:Ga:Zn = 1:3:2)", "defect": "one added H", "method": "Plane-wave PAW DFT in VASP 6.6.1, with the potentials In_d, Ga_d_GW, Zn, O and H, at 450 eV, in a periodic amorphous cell of about 72 metal atoms, made self-consistent at the one k-point (¼, ¼, ¼). Each run begins with a rough one in PBEsol, which in a charged cell gives a BRMIX warning, as it starts from neutral atoms. Every run is a single point at a structure that r²SCAN relaxed in our DFT code, in a cell that a learned potential had quenched. A defect's structure is a minimum from a search about one site. It needn't be the lowest there, nor its charge the stable one. The cell has one defect for about 100 O, and a uniform background cancels any charge. Its O are matched to the perfect film's by the least movement, which also names any vacant site, and a distance from the defect is from the nearest of that site and its H. r²SCAN and LAK are meta-GGAs, and HSE06 is a screened hybrid. A shift is a core electron's binding energy, as XPS sees it, less its element's mean in the perfect cell. An initial-state shift has no hole, and is that of the depth of r²SCAN's 1s level, for the metals too. A shift with the hole comes from the cost in total energy of taking an electron from one atom's O 1s, In 3d, Ga 2p or Zn 2p shell and out of the cell, while the valence electrons relax, without spin, and the atoms and the other core electrons are held. That cost less the 1s level's depth is set against its mean over eight O, or two atoms of that metal, drawn at random from the perfect cell, and the difference is added to the initial-state shift. A defect's cell is aligned with the perfect one on the levels of the half of the atoms that lie furthest from the defect. The atoms described are any hydroxyl's O, the nearest metal to any H on metal and, where electrons are trapped, the nearby metal or pair of metals whose spheres gain most s electrons in r²SCAN. Beside an H, those must also match the metals that hold the electrons in our DFT code. If that leaves no O or no metal, the most changed one is added, which is that within 4 Å whose 1s level the defect moves most, up or down. In, Ga and Zn count as bonded to O within 2.65, 2.35 and 2.5 Å, and to H within 2.45, 2.2 and 2.25, and H to O within 1.3.", "film's_making": "The film is modelled by 8 cubic, periodic and stoichiometric cells of 168 atoms, with no surface and no hydrogen of their own. A learned potential cooled each from a melt, at 10 K/ps from 1,900 to 700 K, at no pressure. r²SCAN relaxed the cells to zero pressure, though a cube keeps a shear stress of about 1 GPa, and aged them: it put a vacancy (neutral, and +2) or a proton at each O, or a hydride beside each metal atom, relaxed, undid that and relaxed again, and kept any form that was over 0.04 eV lower with no O–O or metal–metal bond. A wider search can still find lower ones. A sputtered or ALD film isn't made so, and its structure may differ.", "known_errors": "An initial-state shift can have the wrong sign beside a defect: in our first 450 or so defects, r²SCAN's hole added 0.4 to 1.0 eV at a hydroxyl, and took 0.3 to 1.0 eV from a metal with trapped electrons, 0.2 ± 0.1 from a hydride's metal and 0.1 ± 0.2 from an O beside a vacancy. Beside a charged defect that was alone, with no free carriers, the shifts would be roughly 0.2 eV higher for each positive charge and lower for each negative one, which can be 100% of them, and that isn't added. The few drawn atoms leave the zero of the shifts with a hole unsure by about 0.04 eV, or 8% of a shift of 0.5 eV. In five defects' cells, a cutoff of 600 eV or four k-points moved r²SCAN's shifts by at most 0.01 eV, or 2% of their mean size. Between gases, such shifts were within about 5% of those of PySCF with all electrons, though each metal had only two or three gases. No larger cell was tried, and no second code has repeated a film.", "lab_check": "Against hydroxyls' measured O 1s shifts in eight crystalline hydroxides and oxyhydroxides, r²SCAN's were 14% (0.16 eV) off on average, mostly too small, which passes our bar of 25%. LAK's and HSE06's were 12% off. In amorphous InGaZnO₄, ZnGa₂O₄ and ZnAl₂O₄, seven separations of O 1s from a metal's line, less the same in that metal's own oxide, were 92% (0.23 eV) off in r²SCAN, which misses that bar, though the sources themselves scatter by 0.1 to 0.3 eV. The shifts of metal–metal bonds in GaSe and InSe had the right sign and were 33% too small, but are too few for a test. No shift at a vacancy or a hydride was checked.", "series": "XPS shifts: added H atoms in amorphous In–Ga–Zn oxide (In:Ga:Zn = 1:3:2)", "cell": {"name": "cell 6, site 122", "atoms_with_no_defect": "In12 Ga36 Zn24 O96", "side_Å": 12.77, "film's_density_g/cm³": 5.48}, "charge": "+1", "hydrogen_is": "a hydroxyl", "atoms_within_4_Å_of_the_defect_or_described_below,_by_their_numbers_in_this_cell,_xyz_in_Å": "H 168: 0.00 0.00 0.00; O 112: 0.97 -0.06 -0.24; O 81: -1.58 -0.38 0.13; Ga 34: 0.73 -1.43 -1.61; Zn 54: -1.18 -0.44 2.07; Zn 71: 2.11 -0.27 1.38; O 87: 0.48 0.65 2.46; Zn 48: 1.33 1.56 -1.72; Ga 13: -2.66 0.72 -0.87; O 108: 0.82 -0.02 -2.81; O 122: -0.87 -2.27 -1.89; Zn 50: -2.37 -1.99 -0.61; O 88: -0.52 -2.32 2.23; O 105: -2.00 2.32 -1.39; Ga 30: 0.34 2.56 2.33; O 142: -1.05 3.14 1.29; O 115: 1.87 -2.82 -1.27; Ga 32: -0.91 3.46 -0.53; O 111: 0.75 3.30 -1.30; O 117: 3.61 -1.33 0.26; O 121: -2.52 0.92 2.80; O 94: -2.75 0.14 -2.73", "about_this_form": ["The film doesn't go back once this defect is undone, so its changes include a lasting rearrangement."], "atoms": [{"line": "O 1s of atom 112", "is": "a hydroxyl's O", "neighbours_(and_how_many_O_each_metal_has)": "Ga at 1.95 Å (4 O), Zn at 2.00 Å (5 O), Zn at 2.22 Å (4 O); H at 1.003 Å", "from_the_defect_Å": 1.0, "in_the_perfect_film": "Ga at 1.87 Å (4 O), Zn at 1.95 Å (5 O), Zn at 2.12 Å (4 O), Zn at 2.15 Å (4 O)", "moved_from_there_Å": 0.19, "initial-state_shift_in_r²SCAN_eV": 1.25, "of_which_the_change_from_the_perfect_film_eV": 0.95, "shift_with_the_hole_eV": {"r²SCAN": 1.69, "LAK": 1.79, "HSE06": 1.72}}, {"line": "Ga 2p of atom 34", "is": "the most changed metal within 4 Å", "neighbours": "O at 1.83, 1.83, 1.85 and 1.95 Å; nearest metal Ga at 2.95 Å", "from_the_defect_Å": 2.27, "in_the_perfect_film": "O at 1.84, 1.85, 1.87 and 1.87 Å; nearest metal Zn at 2.91 Å", "moved_from_there_Å": 0.19, "initial-state_shift_in_r²SCAN_eV": 0.58, "of_which_the_change_from_the_perfect_film_eV": 0.36, "shift_with_the_hole_eV": {"r²SCAN": 0.59, "LAK": 0.61, "HSE06": 0.65}}], "other_atoms_within_4_Å": {"columns": "the atom (and its neighbours), its distance from the defect in Å, its initial-state shift in r²SCAN, and the change in that from the perfect film, in eV", "rows": ["O 81 (GaZn2) 1.63 0.29 -0.01", "Zn 54 (4 O) 2.42 0.55 0.36", "Zn 71 (5 O) 2.54 0.05 0.02", "O 87 (Ga2Zn2) 2.59 0.67 0.21", "Zn 48 (4 O) 2.67 0.43 0.18", "Ga 13 (4 O) 2.90 0.14 -0.08", "O 108 (Ga2Zn) 2.93 0.36 0.19", "O 122 (Ga2Zn2) 3.08 0.48 -0.01", "Zn 50 (4 O) 3.16 0.21 0.21", "O 88 (InGaZn) 3.26 0.10 0.17", "O 105 (Ga2Zn) 3.36 0.04 -0.09", "Ga 30 (4 O) 3.48 0.54 0.13", "O 142 (Ga2Zn) 3.55 0.99 0.14", "O 115 (InGa2) 3.61 0.20 0.08", "Ga 32 (4 O) 3.61 -0.06 0.00", "O 111 (Ga2Zn) 3.62 -0.02 0.00", "O 117 (InGaZn2) 3.86 0.03 0.02", "O 121 (Ga2Zn2, was Ga2Zn) 3.88 0.52 0.77", "O 94 (InGaZn2) 3.88 0.47 -0.11"]}, "initial-state_shifts_in_r²SCAN_of_the_cell's_95_O_other_than_a_hydroxyl's": {"mean_change_from_the_perfect_film_of_the_12_within_4_Å_eV": 0.11, "greatest_eV": {"here": 0.99, "at_the_same_sites_in_the_perfect_film": 0.85}, "number_over_+0.8_eV": {"here": 1, "at_the_same_sites_in_the_perfect_film": 1}}, "rough_addition_to_the_shifts_beside_the_defect_if_it_were_alone,_with_no_background_or_free_carriers,_as_a_point_charge_in_the_film's_calculated_static_permittivity_eV": 0.23, "mean_seconds_for_one_hole_on_16_vCPUs,_with_the_last_two_starting_from_r²SCAN's_orbitals": {"the start in PBEsol": 241, "r²SCAN": 376, "LAK": 352, "HSE06": 2631}, "run_times": ["r²SCAN ground state, with core levels and field gradients, in VASP, 2 runs (168 to 169 atoms): 690 to 1,169 s each on 16 vCPUs (AMD EPYC).", "single points with a core hole in r²SCAN, then LAK, then HSE06, in VASP, 2 runs (169 atoms): 3,266 to 3,936 s each on 16 vCPUs (AMD EPYC, Intel Xeon).", "LAK ground state, with core levels and field gradients, in VASP (169 atoms): 907 s on 16 vCPUs (AMD EPYC).", "HSE06 ground state, with core levels and field gradients, in VASP (169 atoms): 3,822 s on 16 vCPUs (AMD EPYC)."]}